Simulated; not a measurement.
{"formula": "HgZn3S4", "space_group": "Pmn2_1", "property": "surface energy and band edges", "of": {"face": "(0 1 0)", "termination": "Zn2S2, with S at 1.00 Å beneath it as cut"}, "method": {"name": "r²SCAN on a slab, with HSE06 for the band edges that are marked so", "program": "dft", "known_error": "In our tests on ten faces, ionisation energies were on average 0.4 eV off in HSE06 and 0.8 in r²SCAN, and up to 1.1 and 1.7 too low (MgO), and seven faces' affinities 0.3 and 0.4 eV off on average, and up to 0.9 and 1.2; the surface energy is untested."}, "notes": ["The band edges are the crystal's own, and leave out the face's states in the gap.", "The cut breaks 8.0 Zn–S (2.33 Å) bonds per nm², for the two new faces together.", "The slab is bare and stoichiometric. A learned potential (PET-OMat) chose its cut and starting positions, from which r²SCAN relaxed it, with its middle held. A reconstruction may have been missed.", "The values leave out spin–orbit coupling.", "The remaining notes are on the crystal's structure and ground state.", "The gap in r²SCAN is typically 20 to 30% too narrow, by our tests."], "values": {"surface_energy_J_per_m2": 0.46, "ionisation_energy_eV": 6.2, "electron_affinity_eV": 4.45, "ionisation_energy_hse06_eV": 6.62, "electron_affinity_hse06_eV": 4.2, "gap_at_face_eV": 1.63, "filled_surface_states_above_valence_top_eV": 0.12, "tensile_surface_stress_averaged_over_directions_N_per_m": 0.0, "outer_atoms_move_out_from_slab_middle_A": {"Zn": -0.55, "S": 0.14}}, "structure": {"cell": {"a": 7.788, "b": 6.739, "c": 6.4}, "sites": [["Hg", "2a", 0, 0.1646, 0], ["Zn", "2a", 0, 0.8254, 0.495], ["Zn", "4b", 0.2494, 0.3358, 0.4933], ["S", "2a", 0, 0.1605, 0.3981], ["S", "2a", 0, 0.8086, 0.86], ["S", "4b", 0.2352, 0.657, 0.3584]], "relaxed_in": "r²SCAN", "starting_structure": "a calculated one from the Alexandria database", "slab": {"atoms": 48, "thickness_A": 20.2, "surface_cell": {"a": 6.4, "b": 7.79, "gamma": 90.0}}}, "ground_state": {"method": "r²SCAN", "program": "dft", "energy_above_hull_meV_per_atom": 16, "magnetic_order": "none"}, "notes_on_the_results": {"notes": ["Another cut of this face gives 0.38 J/m²."]}, "run_times": {"this_property": ["The learned potential PET-OMat, first guess at the structure, which DFT may not use (16 atoms): 10 s on 4 vCPUs (Intel Xeon).", "The learned potential PET-OMat, screening and relaxations of candidate slabs, 3 runs (at most 128 atoms): from 61 s (1 face) to 4.8 min (13 faces) on 16 vCPUs (AMD EPYC), summing to 6.8 min.", "r²SCAN relaxation in a fixed cell, 10 runs (cell with vacuum): from 18 s (32 atoms, 9 k-points, 4 steps) to 44 s (48 atoms, 9 k-points, 4 steps) on 16 vCPUs, summing to 5.5 min.", "r²SCAN single point, 13 runs: from 11 s (16 atoms, 48 k-points) to 2.0 min (32 atoms, 8 k-points, cell with vacuum) on 4 vCPUs, summing to 9.2 min.", "r²SCAN single point, 6 runs (48 atoms, cell with vacuum): from 29 s to 39 s (both of those: 12 k-points) on 16 vCPUs (AMD EPYC), summing to 3.3 min.", "r²SCAN single point with band energies, 5 runs (48 atoms, cell with vacuum): from 41 s (8 k-points, bands at 14 k-points) to 76 s (12 k-points, bands at 20 k-points) on 16 vCPUs (AMD EPYC), summing to 5.0 min.", "r²SCAN single point with band energies, 2 runs (16 atoms, bands at 1 k-point): 10 s (24 k-points) and 13 s (36 k-points) on 4 vCPUs (AMD EPYC).", "HSE06 single point (16 atoms, 36 k-points): 17 s on 16 vCPUs (AMD EPYC).", "HSE06 single point, 5 runs (32 atoms, 4 k-points, cell with vacuum): 6.0 to 10 min each on 16 vCPUs (AMD EPYC), summing to 38 min.", "Together these used 16 vCPU-hours.", "These runs were for 5 cuts of its faces together."]}}